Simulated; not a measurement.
{"formula": "RaPa2S6", "space_group": "P-31m", "property": "refractive index and optical absorption", "method": {"name": "r²SCAN+rVV10 by independent particles, moved to HSE06's gap, without excitons, local fields, phonons or spin–orbit coupling", "program": "dft", "known_error": "In our tests on 54 crystals with direct gaps over 1.2 eV, it missed the refractive index measured below the gap by 3% on average, while Abbe numbers were about a quarter too high, and absorption near the edge was often only half the measured."}, "notes": ["If p, d or f levels of Pa form a band edge, spin–orbit coupling mixes them, which can brighten a weak or forbidden transition, though not one that parity forbids, and can shrink the spread between polarisations. r²SCAN+rVV10 misplaces the f levels of Pa, so the transitions from or to them are unreliable.", "The onsets share the error of HSE06's gap. In our three tests on gaps that end in an empty f level, HSE06 without spin–orbit coupling lay 0 to 1.1 eV above the measured optical gap.", "The remaining notes are on the crystal's structure and ground state.", "Nearly all the compounds of Ra from which the hull is built are copies of like elements' compounds, so a missing competing phase is likelier than usual.", "Few compounds of Pa have been made, so a missing competing phase is likelier than usual.", "The gap in r²SCAN+rVV10 is typically 20 to 30% too narrow, by our tests.", "With spin–orbit coupling a gap in r²SCAN+rVV10 is usually too narrow, so it needn't be nearer the real one than the gap without."], "caution": "Some of these results are doubtful; see the notes after them.", "structure": {"cell": {"a": 7.027, "c": 6.518}, "sites": [["Ra", "1a", 0, 0, 0], ["Pa", "2d", "1/3", "2/3", 0.5], ["S", "6k", 0.3861, 0, 0.2725]], "relaxed_in": "r²SCAN+rVV10", "starting_structure": "a guess, made by putting other elements into another crystal's structure, with its cell estimated from like compounds, by learned potentials and a fit to DFT's volumes"}, "values": {"refractive_index_at_long_wavelengths": 2.36, "electronic_permittivity": 5.56, "refractive_index_at_589_nm": 2.55, "refractive_index_at_589_nm_by_polarisation": {"across c": 2.63, "along c": 2.37}, "birefringence_at_long_wavelengths": 0.189, "birefringence_at_589_nm": 0.262, "abbe_number": 8.0, "onset_of_direct_absorption_at_1_per_μm_eV": 2.98, "onset_above_band_gap_eV": 0.1, "onset_of_direct_absorption_at_10_per_μm_eV": 3.2, "direct_absorption_at_589_nm_per_μm": 0, "efficiency_of_an_ideal_solar_cell_0.5_μm_thick_by_direct_absorption_percent": 4.8}, "ground_state": {"method": "r²SCAN+rVV10", "program": "dft", "energy_above_hull_meV_per_atom": 0, "magnetic_order": "none"}, "notes_on_the_results": {"notes": ["Every transition is moved up by 0.80 eV, which makes the least direct gap 2.88 eV, as in HSE06. That is also its band gap.", "The transition across r²SCAN+rVV10's least direct gap, at Γ, is weak: its Kane energy 2|p|²/m is 0.33 eV, as a mean over polarisations (0.50 across c and 0.00 along c). That is summed over the 3 transitions within about 0.03 eV of the lowest. The first transition at that point whose mean Kane energy is 1 eV or more lies 2.93 eV higher.", "Some polarisation reaches 1 per μm at 2.94 eV, and at 3.13 eV all of them do, a spread of 0.19 eV. By axis, it is first reached at 2.94 eV across c and 3.13 eV along c.", "Up to 10 eV, the mean ε₂, smoothed by 0.1 eV, has 5 peaks, of which the lowest in energy and the most prominent are 7.1 at 3.4 eV, 6.8 at 5.8 eV, 4.5 at 8.2 eV and 5.0 at 9.1 eV.", "Sunlight (AM1.5G) offers 2.6 mA/cm² above the band gap of 2.88 eV, of which a film 500 nm thick on a mirror, with no reflection at its front, absorbs 2.0. With only the radiative loss of a perfect absorber with that gap, a film's efficiency would be 4.8%.", "Spin–orbit coupling, which is left out, narrows the least direct gap by 0.14 eV, and may move the onsets by as much. The Abbe number would be lower, with the edge so near to blue light."]}, "run_times": {"this_property": ["HSE06 single point (9 atoms, 4×4×4 k-mesh): 52 s on 16 vCPUs (Intel Xeon).", "r²SCAN+rVV10 single point with independent-particle optics, 2 runs (9 atoms, 80 k-points): 32 s (1 k-point for the optics, 47 empty bands) and 7.4 min (78 empty bands, k·p interpolation between the k-points) on 4 vCPUs (Intel Xeon).", "Together these used 46 vCPU-minutes."]}}